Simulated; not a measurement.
{"formula": "C10H11N3O", "space_group": "Cc", "property": "electric field gradients and quadrupole couplings", "method": {"name": "r²SCAN+rVV10", "program": "dft", "known_error": "In our tests on 74 crystals, 83 quadrupole couplings of various elements lay typically 10% from the measured ones, and within 25% four times in five, though small ones can be far off."}, "notes": ["The gradients are for atoms at rest. Vzz is the tensor's principal value of largest size. A coupling is the size of eQVzz/h, for the isotope's tabulated quadrupole moment Q (Stone, IAEA, INDC(NDS)-0833, 2021). A site's number counts its element's sites in the structure's order.", "Our tests had no ²H, and no ¹⁴N in a molecule. Where water or a CH₃, NH₃ or NH₄ group turns, a measured coupling is an average, and can be far smaller.", "The remaining notes are on the crystal's structure and ground state.", "In a crystal of molecules, the gap in r²SCAN+rVV10 was typically 35 to 45% narrower than by G₀W₀ in our tests."], "caution": "Some of these results are doubtful; see the notes after them.", "structure": {"cell": {"a": 8.799, "b": 12.635, "c": 8.866, "beta": 109.35}, "sites": [["C", "4a", 0, 0.0027, 0], ["C", "4a", 0.0105, 0.4071, 0.3796], ["C", "4a", 0.0986, 0.3822, 0.531], ["C", "4a", 0.1037, 0.0965, 0.067], ["C", "4a", 0.1395, 0.1736, 0.9715], ["C", "4a", 0.1714, 0.106, 0.2323], ["C", "4a", 0.2005, 0.4602, 0.6328], ["C", "4a", 0.2361, 0.2583, 0.0454], ["C", "4a", 0.262, 0.1951, 0.2948], ["C", "4a", 0.4115, 0.1675, 0.7577], ["H", "4a", 0.0157, 0.4884, 0.3408], ["H", "4a", 0.0986, 0.3023, 0.5766], ["H", "4a", 0.0957, 0.1681, 0.8423], ["H", "4a", 0.1503, 0.0456, 0.3094], ["H", "4a", 0.1988, 0.4605, 0.083], ["H", "4a", 0.2701, 0.3184, 0.9749], ["H", "4a", 0.31, 0.2074, 0.4231], ["H", "4a", 0.2888, 0.1374, 0.7017], ["H", "4a", 0.3731, 0.4062, 0.3005], ["H", "4a", 0.4069, 0.2464, 0.8059], ["H", "4a", 0.4637, 0.1746, 0.6615], ["O", "4a", 0.0167, 0.0815, 0.5733], ["N", "4a", 0.2934, 0.2709, 0.2041], ["N", "4a", 0.2951, 0.4378, 0.7751], ["N", "4a", 0.3895, 0.4806, 0.3534]], "relaxed_in": "r²SCAN+rVV10", "starting_structure": "a measured one from the Crystallography Open Database"}, "values": {"sites": {"C1": {"Vzz_1e21_V_per_m2": 2.95, "asymmetry": 0.56}, "C2": {"Vzz_1e21_V_per_m2": 3.72, "asymmetry": 0.29}, "C3": {"Vzz_1e21_V_per_m2": 2.4, "asymmetry": 0.55}, "C4": {"Vzz_1e21_V_per_m2": 3.14, "asymmetry": 0.4}, "C5": {"Vzz_1e21_V_per_m2": 3.21, "asymmetry": 0.14}, "C6": {"Vzz_1e21_V_per_m2": 3.13, "asymmetry": 0.09}, "C7": {"Vzz_1e21_V_per_m2": 2.84, "asymmetry": 0.44}, "C8": {"Vzz_1e21_V_per_m2": 3.42, "asymmetry": 0.72}, "C9": {"Vzz_1e21_V_per_m2": 2.98, "asymmetry": 0.59}, "C10": {"Vzz_1e21_V_per_m2": -0.77, "asymmetry": 0.83}, "H1": {"Vzz_1e21_V_per_m2": 2.78, "asymmetry": 0.06, "isotope": "2H", "quadrupole_coupling_size_MHz": 0.192, "highest_NQR_line_MHz": 0.147}, "H2": {"Vzz_1e21_V_per_m2": 2.79, "asymmetry": 0.06, "isotope": "2H", "quadrupole_coupling_size_MHz": 0.193, "highest_NQR_line_MHz": 0.147}, "H3": {"Vzz_1e21_V_per_m2": 2.75, "asymmetry": 0.08, "isotope": "2H", "quadrupole_coupling_size_MHz": 0.19, "highest_NQR_line_MHz": 0.146}, "H4": {"Vzz_1e21_V_per_m2": 2.93, "asymmetry": 0.04, "isotope": "2H", "quadrupole_coupling_size_MHz": 0.203, "highest_NQR_line_MHz": 0.154}, "H5": {"Vzz_1e21_V_per_m2": 2.66, "asymmetry": 0.08, "isotope": "2H", "quadrupole_coupling_size_MHz": 0.184, "highest_NQR_line_MHz": 0.142}, "H6": {"Vzz_1e21_V_per_m2": 2.61, "asymmetry": 0.07, "isotope": "2H", "quadrupole_coupling_size_MHz": 0.181, "highest_NQR_line_MHz": 0.139}, "H7": {"Vzz_1e21_V_per_m2": 2.83, "asymmetry": 0.07, "isotope": "2H", "quadrupole_coupling_size_MHz": 0.195, "highest_NQR_line_MHz": 0.15}, "H8": {"Vzz_1e21_V_per_m2": 2.64, "asymmetry": 0.02, "isotope": "2H", "quadrupole_coupling_size_MHz": 0.182, "highest_NQR_line_MHz": 0.138}, "H9": {"Vzz_1e21_V_per_m2": 2.48, "asymmetry": 0.28, "isotope": "2H", "quadrupole_coupling_size_MHz": 0.171, "highest_NQR_line_MHz": 0.14}, "H10": {"Vzz_1e21_V_per_m2": 2.71, "asymmetry": 0.02, "isotope": "2H", "quadrupole_coupling_size_MHz": 0.187, "highest_NQR_line_MHz": 0.141}, "H11": {"Vzz_1e21_V_per_m2": 2.76, "asymmetry": 0.03, "isotope": "2H", "quadrupole_coupling_size_MHz": 0.191, "highest_NQR_line_MHz": 0.145}, "O": {"Vzz_1e21_V_per_m2": -15.2, "asymmetry": 0.23, "isotope": "17O", "quadrupole_coupling_size_MHz": 9.39, "highest_NQR_line_MHz": 2.79}, "N1": {"Vzz_1e21_V_per_m2": -9.25, "asymmetry": 0.34, "Vzz_axis": "at 59° to its shortest bond (to C)", "isotope": "14N", "quadrupole_coupling_size_MHz": 4.57, "highest_NQR_line_MHz": 3.82}, "N2": {"Vzz_1e21_V_per_m2": -10.3, "asymmetry": 0.42, "Vzz_axis": "at 41° to its shortest bond (to C)", "isotope": "14N", "quadrupole_coupling_size_MHz": 5.11, "highest_NQR_line_MHz": 4.36}, "N3": {"Vzz_1e21_V_per_m2": -7.5, "asymmetry": 0.81, "Vzz_axis": "at 89° to the line to its nearest atom, an H", "isotope": "14N", "quadrupole_coupling_size_MHz": 3.7, "highest_NQR_line_MHz": 3.53}}}, "ground_state": {"method": "r²SCAN+rVV10", "program": "dft", "energy_above_hull_meV_per_atom": 244, "magnetic_order": "none"}, "notes_on_the_results": {"notes": ["By Löwdin's projections, N1's p orbital along the axis of Vzz holds 1.59 electrons, and the two across it 1.15 each on average; N2's p orbital along the axis of Vzz holds 1.56 electrons, and the two across it 1.10 each on average; N3's p orbital along the axis of Vzz holds 1.56 electrons, and the two across it 1.19 each on average. These counts move charge from anions to cations, so they compare only between sites with like neighbours, and to about 0.03 electron. In our tests such counts followed large changes of a gradient, but not always those of about 10%.", "Where the asymmetry is near 1, Vzz's sign and axis say little.", "The remaining notes are on the crystal's structure and ground state.", "Its volume ends 9% smaller and its cell's a ends 8% shorter than in the measured structure from which it began. The calculation leaves out thermal and zero-point expansion."]}, "run_times": {"this_property": ["r²SCAN+rVV10 single point with electric field gradients (50 atoms, 84 k-points): 23 s on 16 vCPUs (AMD EPYC).", "r²SCAN+rVV10 single point (50 atoms, 84 k-points): 38 s on 16 vCPUs (AMD EPYC).", "Together these used 16 vCPU-minutes."]}}